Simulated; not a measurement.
{"formula": "SrSnO3", "space_group": "Cmcm", "property": "refractive index and optical absorption", "method": {"name": "r²SCAN by independent particles, moved to HSE06's gap, without excitons, local fields, phonons or spin–orbit coupling", "program": "dft", "known_error": "In our tests on 54 crystals with direct gaps over 1.2 eV, it missed the refractive index measured below the gap by 3% on average, while Abbe numbers were about a quarter too high, and absorption near the edge was often only half the measured."}, "notes": ["The remaining notes are on the crystal's structure and ground state.", "The gap in r²SCAN is typically 20 to 30% too narrow, by our tests."], "structure": {"cell": {"a": 3.187, "b": 10.78, "c": 7.706}, "sites": [["Sr", "4c", 0, 0.2562, 0.25], ["Sn", "4a", 0, 0, 0], ["O", "4c", 0, 0.9337, 0.25], ["O", "8f", 0, 0.3748, 0.5489]], "relaxed_in": "r²SCAN", "starting_structure": "a calculated one from the Alexandria database"}, "values": {"refractive_index_at_long_wavelengths": 1.92, "electronic_permittivity": 3.7, "refractive_index_at_589_nm": 1.96, "refractive_index_at_589_nm_by_polarisation": {"along a": 1.99, "along b": 1.95, "along c": 1.93}, "birefringence_at_long_wavelengths": 0.054, "birefringence_at_589_nm": 0.056, "abbe_number": 37, "onset_of_direct_absorption_at_1_per_μm_eV": 4.16, "onset_above_band_gap_eV": 0.03, "onset_of_direct_absorption_at_10_per_μm_eV": 5.19, "direct_absorption_at_589_nm_per_μm": 0, "efficiency_of_an_ideal_solar_cell_0.5_μm_thick_by_direct_absorption_percent": 0.0}, "ground_state": {"method": "r²SCAN", "program": "dft", "energy_above_hull_meV_per_atom": 68, "magnetic_order": "none"}, "notes_on_the_results": {"notes": ["Every transition is moved up by 0.99 eV, which makes the least direct gap 4.13 eV, as in HSE06. That is also its band gap.", "The transition across r²SCAN's least direct gap, at Γ, is allowed: its Kane energy 2|p|²/m is 3.21 eV, as a mean over polarisations (4.1 along a, 0.00 along b and 5.5 along c). That is summed over the 2 transitions within about 0.03 eV of the lowest.", "Some polarisation reaches 1 per μm at 4.15 eV, and at 4.47 eV all of them do, a spread of 0.32 eV. By axis, it is first reached at 4.15 eV along a, 4.47 eV along b and 4.15 eV along c.", "Up to 11 eV, the mean ε₂, smoothed by 0.1 eV, has peaks of 5.0 at 9.2 eV and 4.5 at 10.6 eV.", "The onsets share the error of HSE06's gap. In our tests on crystals other than halides to which it gave 4 to 6 eV, HSE06 missed 14 measured band gaps by 0.4 eV on average, nearly always too narrow, and 28 edges of absorption by as much, either way.", "The remaining notes are on the crystal's structure and ground state.", "The crystal lies 68 meV per atom above another structure of this formula, a measured one (COD 9014162) in space group Pnma."]}, "run_times": {"this_property": ["HSE06 single point with band energies (10 atoms, 48 k-points, bands at 1 k-point): 8 s on 16 vCPUs (AMD EPYC).", "r²SCAN single point with independent-particle optics (10 atoms, 144 k-points, 82 bands, k·p interpolation between the k-points): 50 s on 4 vCPUs (AMD EPYC).", "r²SCAN single point with independent-particle optics (10 atoms, 144 k-points, 1 k-point for the optics, 27 empty bands): 14 s on 4 vCPUs (AMD EPYC).", "Together these used 6.4 vCPU-minutes."]}}